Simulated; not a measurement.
{"formula": "LiBrO3", "space_group": "P2_1", "property": "spin–orbit splittings at the band edges", "method": {"name": "r²SCAN with spin–orbit coupling", "program": "dft", "known_error": "In our tests on 11 semiconductors with no atom heavier than tellurium, r²SCAN's split-off energies were typically 5% under the measured ones (in Carrier and Wei, arXiv:cond-mat/0403409), while its gaps are usually too narrow, and its spin splittings have had only one test against measurement (Sakano et al., arXiv:1205.3005)."}, "notes": ["The bands, and so the gap, were made self-consistent with spin–orbit coupling, with no atom moved.", "Coordinates of k are in the reciprocal axes of the conventional cell.", "The remaining notes are on the crystal's structure and ground state.", "The gap in r²SCAN+rVV10 is typically 20 to 30% too narrow, by our tests."], "caution": "The crystal's structure or ground state is in some doubt; see the notes after the results.", "structure": {"cell": {"a": 5.45, "b": 4.971, "c": 5.491, "beta": 96.87}, "sites": [["Li", "2a", 0.1876, 0, 0.5018], ["Br", "2a", 0.2526, 0.5041, 0.153], ["O", "2a", 0.1043, 0.6483, 0.3698], ["O", "2a", 0.1955, 0.1819, 0.1929], ["O", "2a", 0.4536, 0.0556, 0.7534]], "relaxed_in": "r²SCAN+rVV10", "starting_structure": "a calculated one from the Alexandria database"}, "values": {"r²SCAN_gap_without_the_coupling_eV": 5.26, "r²SCAN_gap_with_the_coupling_eV": 5.23, "valence_top_at": "near k = (0.17, 0, 0.33)", "conduction_bottom_at": "near k = (0.17, 0.33, 0.46)", "valence_spin_splitting_meV": 5, "conduction_spin_splitting_meV": 18}, "ground_state": {"method": "r²SCAN+rVV10", "program": "dft", "energy_above_hull_meV_per_atom": 92, "magnetic_order": "none"}, "notes_on_the_results": {"notes": ["Without the coupling, neither edge is a threefold level that lies clear of the other bands, so no split-off energy is given.", "Spins at the valence edge: the band's two branches lie 4.8 meV apart. The edge is a valley away from the k-points at which time reversal makes them meet, so it has no linear coefficient.", "Spins at the conduction edge: the band's two branches lie 18 meV apart. The edge is a valley away from the k-points at which time reversal makes them meet, so it has no linear coefficient. Of such points the band comes nearest to the edge at the zone-boundary point k = (0.5, 0.5, 0), 61 meV higher, near which its branches part by 2αk, with α of 0.32 eV Å along [0 1 0] and next to nothing across it.", "The remaining notes are on the crystal's structure and ground state.", "Another structure of this formula, one built by analogy with a form of LiIO₃, in space group P6_3, lies 33 meV per atom below the crystal."]}, "run_times": {"this_property": ["r²SCAN single point, 2 runs (10 atoms): 10 s (72 k-points) and 23 s (250 k-points) on 4 vCPUs (Intel Xeon).", "r²SCAN single point with band energies, 4 runs (10 atoms, 72 k-points): from 11 s (bands at 10 k-points) to 20 s (bands at 135 k-points) on 4 vCPUs (Intel Xeon), summing to 63 s.", "r²SCAN+SOC single point with band energies (10 atoms, 72 k-points, with a search for the band edges over many further k-points): 17 s on 16 vCPUs (Intel Xeon).", "Together these used 11 vCPU-minutes."]}}